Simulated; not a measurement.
{"formula": "CaYPd8B2", "space_group": "P6/mmm", "property": "orbital make-up of the electronic states", "method": {"name": "r²SCAN, with Löwdin's projections of the states", "program": "our DFT code", "known_error": "In our tests on 61 crystals, our DFT code and VASP agreed within 0.05 eV on a centre and 1 point on a share nine times in ten, but another choice of orbitals often changes a share by 10 to 60% of itself, and typically moves a centre by 0.1 eV, or by 0.3 for an early metal's d and 0.7 for a metal's p."}, "notes": ["Our DFT code projects the states on free atoms' orbitals, made orthogonal by Löwdin's method, and our own script averages over energy, so counts and shares are approximate.", "A shell's centre is the mean energy of the middle 80% of its filled states, over all its element's atoms, and its marks are the means around their 10% and 90% points. Its count includes its share of the bonds, so a formally empty shell has one too.", "Energies are from the Fermi level, and states are counted down to −12 eV, or −17 for Y 4d and B 2p. A shell may have gaps between its marks, so its centre is a mean and needn't be a level. Weight in a distant band can pull a mark far out, and the centre too.", "Densities of states are of both spins, and are converged to about 5%, except beside narrow peaks and in dips. Those at the Fermi level are averaged over about 0.1 eV, so beside a steep edge they take in its tail.", "The rest of the states lies in shells that aren't named, such as most elements' outer s, or in no orbital, as between the atoms. Most metals' empty p shells aren't projected on, so their neighbours' counts and shares take in part of that weight.", "The empty d shell of Ca is projected on for the shares, and not for the counts.", "The d shells of Ca and Y are wide enough to take in part of the neighbours' states, so their weight in the filled states and at the Fermi level can be too high."], "structure": {"cell": {"a": 5.41, "c": 7.517}, "sites": [["Ca", "1a", 0, 0, 0], ["Y", "1b", 0, 0, 0.5], ["Pd", "2d", "1/3", "2/3", 0.5], ["Pd", "6i", 0.5, 0, 0.1959], ["B", "2c", "1/3", "2/3", 0]], "relaxed_in": "r²SCAN", "starting_structure": "a calculated one, made by putting other elements into a structure from the Materials Project or the Crystallography Open Database and relaxing it with the learned potential PET-OMat"}, "values": {"filled_shells": {"Y 4d": {"electrons_per_atom": 1.7, "centre_eV": -2.31, "lower_mark_eV": -4.3, "upper_mark_eV": -0.4}, "Pd 4d": {"electrons_per_atom": 9.3, "centre_eV": -3.2, "lower_mark_eV": -5.4, "upper_mark_eV": -1.3}, "B 2p": {"electrons_per_atom": 2.4, "centre_eV": -4.71, "lower_mark_eV": -6.4, "upper_mark_eV": -1.0}}, "states_at_the_fermi_level_per_eV_per_atom": 0.25, "mean_states_per_eV_per_atom_in_ranges_from_the_fermi_level": {"−1.5 to 0 eV": 0.7, "−0.3 to 0 eV": 0.28, "0 to 0.3 eV": 0.24, "0 to 1.5 eV": 0.35}, "shares_at_the_fermi_level_percent": {"Pd 4d": 37, "B 2p": 15, "Y 4d": 11, "Ca 3d": 4, "the rest": 33}, "states_at_the_fermi_level_per_eV_per_atom_of_its_element": {"Ca 3d": 0.13, "Y 4d": 0.32, "Pd 4d": 0.14, "B 2p": 0.22}}, "ground_state": {"method": "r²SCAN", "program": "our DFT code", "energy_above_hull_meV_per_atom": 43, "magnetic_order": "none"}, "notes_on_the_results": {"notes": ["Within 1.5 eV of the Fermi level the density of states, per eV and atom and averaged over about 0.1 eV, is highest (1.15) at −1.15 eV. Within 1.5 eV of the Fermi level it is lowest (0.23) at +0.10 eV."]}, "run_times": {"this_property": ["Our DFT code, r²SCAN single point with density of states, 2 runs (12 atoms, 320 k-points, 1,764-point k-mesh for the density of states): 11 s each on 16 vCPUs (AMD EPYC).", "Of these, the runs added for the analysis of the shells (methods run: r²SCAN) used 2.9 vCPU-minutes.", "Of these, the runs added for the analysis of the Fermi level (methods run: r²SCAN) used 2.9 vCPU-minutes.", "A calculation may also rest on runs that weren't added for it."]}}